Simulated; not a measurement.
{"formula": "Mg2NbPt3Sb3", "space_group": "Cc", "property": "Bader charges", "method": {"name": "r²SCAN, with Bader's analysis of the density", "program": "our DFT code", "known_error": "In our tests on over 100 crystals, our DFT code's and VASP's mean charges of an element differed by 0.01 e in the median, and by about 0.3 e at most, in perchlorates, where our DFT code's match a calculation with all the electrons."}, "notes": ["Sites are numbered by element in the order of the structure's list, and are given only where an element's atoms differ by 0.05 e or more.", "A Bader charge is not an oxidation state: in a salt it's usually smaller, and in an alloy it also counts how the atoms share the space.", "Our own script averages the atoms' charges, and gives any maximum of the density on a bond between two like atoms of a non-metal or metalloid to those atoms.", "The values leave out spin–orbit coupling.", "The remaining notes are on the crystal's structure and ground state.", "With spin–orbit coupling a gap in r²SCAN is usually too narrow, so it needn't be nearer the real one than the gap without."], "caution": "The crystal's structure or ground state is in some doubt; see the notes after the results.", "values": {"mean_charges_e": {"Mg": 1.64, "Nb": 1.47, "Pt": -1.64, "Sb": 0.05}, "charges_of_unlike_sites_e": {"Pt1": -1.67, "Pt2": -1.67, "Pt3": -1.58}, "mean_basin_volumes_Å3": {"Mg": 6.0, "Nb": 15.1, "Pt": 27.2, "Sb": 25.8}}, "structure": {"cell": {"a": 7.697, "b": 13.323, "c": 7.701, "beta": 109.51}, "sites": [["Mg", "4a", 0, 0.0833, 0], ["Mg", "4a", 0.0049, 0.2515, 0.5005], ["Nb", "4a", 0.0047, 0.417, 0.0015], ["Pt", "4a", 0.3651, 0.416, 0.1221], ["Pt", "4a", 0.3837, 0.2425, 0.6231], ["Pt", "4a", 0.3882, 0.0755, 0.1353], ["Sb", "4a", 0.243, 0.0849, 0.7547], ["Sb", "4a", 0.2557, 0.2465, 0.25], ["Sb", "4a", 0.2617, 0.412, 0.7486]], "relaxed_in": "r²SCAN", "starting_structure": "a calculated one from the Open Quantum Materials Database"}, "ground_state": {"method": "r²SCAN", "program": "our DFT code", "energy_above_hull_meV_per_atom": 0, "magnetic_order": "none"}, "notes_on_the_results": {"notes": ["The remaining notes are on the crystal's structure and ground state.", "The ground state's band edges weren't searched for again with spin–orbit coupling, so its gap with that may be too wide.", "Without spin–orbit coupling, a narrow gap in r²SCAN of a compound of Sb, Te, Hg or Tl can be too wide as well as too narrow."]}, "run_times": {"this_property": ["Our DFT code, r²SCAN single point with Bader charges (18 atoms, 96 k-points): 35 s on 16 vCPUs (AMD EPYC)."]}}